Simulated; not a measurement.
{"formula": "NbRh", "space_group": "Pmma", "property": "surface energy and work function", "of": {"face": "(1 0 0)", "termination": "NbRh, with NbRh at 2.28 Å beneath it as cut"}, "method": {"name": "r²SCAN on a slab", "program": "dft", "known_error": "In our r²SCAN tests, work functions were 0.2 eV too low on average and up to 0.7 (37 faces of 16 crystals), and five elements' mean surface energies within 21% of measurement; compounds' are untested."}, "notes": ["The surface stress is rough: in our test on one face of a metal, it went from 0.8 to 1.9 N/m with the mesh and the thickness.", "The cut breaks 29.1 Nb–Rh (2.80 Å), 7.3 Nb–Nb (2.84 Å) and 7.3 Rh–Rh (2.81 Å) bonds per nm², for the two new faces together.", "The slab is bare and stoichiometric. A learned potential (PET-OMat) chose its cut and starting positions, from which r²SCAN relaxed it. A reconstruction may have been missed, and no other thickness was tried."], "caution": "The crystal's structure or ground state is in some doubt; see the notes after the results.", "values": {"surface_energy_J_per_m2": 2.24, "work_function_eV": 4.23, "tensile_surface_stress_averaged_over_directions_N_per_m": 4.1, "outer_atoms_move_out_from_slab_middle_A": {"Nb": 0.12, "Rh": -0.16}}, "structure": {"cell": {"a": 13.673, "b": 2.845, "c": 4.826}, "sites": [["Nb", "2e", 0.25, 0, 0.047], ["Nb", "4i", 0.0846, 0, 0.6708], ["Rh", "2f", 0.25, 0.5, 0.5347], ["Rh", "4j", 0.0827, 0.5, 0.1728]], "relaxed_in": "r²SCAN", "starting_structure": "a calculated one from the Materials Project", "slab": {"atoms": 12, "thickness_A": 13.7, "surface_cell": {"a": 2.85, "b": 4.83, "gamma": 90.0}}}, "ground_state": {"method": "r²SCAN", "program": "dft", "energy_above_hull_meV_per_atom": 5, "magnetic_order": "none"}, "notes_on_the_results": {"notes": ["The remaining notes are on the crystal's structure and ground state.", "Another structure of this formula, a measured one (COD 2310202) in space group P4/mmm, lies 5 meV per atom below the crystal."]}, "run_times": {"this_property": ["The learned potential PET-OMat, first guess at the structure, which DFT may not use (12 atoms): 7 s on 4 vCPUs (AMD EPYC).", "The learned potential PET-OMat, screening and relaxations of candidate slabs, 3 runs (at most 112 atoms): from 64 s (1 face) to 2.3 min (14 faces) on 16 vCPUs (AMD EPYC), summing to 4.6 min.", "r²SCAN relaxation in a fixed cell, 4 runs (cell with vacuum): from 21 s (12 atoms, 104 k-points, 8 steps) to 51 s (36 atoms, 39 k-points, 7 steps) on 16 vCPUs (AMD EPYC), summing to 2.6 min.", "r²SCAN single point, 7 runs: from 12 s (12 atoms, 228 k-points, cell with vacuum) to 47 s (36 atoms, 76 k-points, cell with vacuum) on 16 vCPUs (AMD EPYC), summing to 3.2 min.", "Together these used 2.8 vCPU-hours.", "These runs were for 4 cuts of its faces together."]}}